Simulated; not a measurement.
{"material": "amorphous Ba₀.₆Ti₀.₄O₁.₄ on 4H-SiC", "family": "amorphous insulators on GaN and silicon carbide", "design": {"channel": "4H-SiC", "host": "Ba", "guest": "Ti", "share": 0.4, "nitrogen": 0}, "what": "one periodic stack of amorphous Ba₀.₆Ti₀.₄O₁.₄ and 4H-SiC(0001), with two interfaces", "formula": "Ba22Ti15C120H24O64Si120", "method": "Quenched from the melt with the learned potential PET-MAD, and partly relaxed in r²SCAN with the channel's inner planes held. The barriers use this stack's line-up, HSE06 edges for the channel, and dielectric-dependent PBE0 edges for the vibrating glass. The channel is two mirrored halves, whose backs are capped with hydrogen and face each other across a gap.", "check_against_measurements": {"summary": "Barriers for holes were compared with 18 photoemission values from three groups, mostly of simple oxides on GaN. A change of insulator within one group's values was 0.63 eV off, against 1.03 eV for predicting no change, but among the metal oxides alone it was hardly better than predicting no change. Barriers for electrons failed the same check (1.6 eV off, no better than no change), and oxynitrides, the interface's own dipole and the other properties are unchecked.", "properties": {"barrier for holes": {"bar": "missed, with an error in a change of 0.63 eV, where 0.5 was allowed and predicting no change gives 1.03", "least_change_taken_as_resolved": "0.65 eV"}}, "failed": {"barrier for electrons": "an error in a change of 1.63 eV, against a bar of 0.50 and 1.60 for predicting no change"}}, "known_limit": "Against 12 measured cases on GaN and SiC, ten of this method's conduction edges were within about 0.8 eV, as often high as low. MgO's was about 3 eV too low, and that of an oxide of Al and Ti 1.5 eV too high. So a change in the barrier for electrons between insulators was no better than predicting none.", "caveats": ["By our own rule, a cell is partly crystallised if its cations' strongest Bragg peak is over half a perfect crystal's. Glassy ones have 0.15 to 0.4 of it, and some lie between.", "The hybrid's gaps of these glasses can miss those of real films by about 2 eV either way. Silica's is 9.9 eV against a measured 8.9 (Afanas'ev and Stesmans, 2000), and MgO's barriers on GaN are 2.3 eV for holes and 0.1 for electrons, against a measured 1.2 and 2.8 (Supardan and colleagues, 2019)."], "quench_ps": 13.8, "partly_crystallised": false, "strongest_bragg_peak_of_the_cations": 0.28, "barriers_ev": {"electrons": 0.032, "holes": 2.462}, "r2scan_gap_at_one_k_point_ev": 1.224, "largest_force_left_ev_angstrom": 0.144, "structure_from_learned_potential": {"lattice_angstrom": [[9.228, 5.328, 0.0], [-9.228, 5.328, 0.0], [0.0, 0.0, 49.592]], "sites_fractional": [["Si", 0.0001, 0.4998, 0.5546], ["Si", 0.1669, 0.8365, 0.5541], ["Si", 0.9948, 0.9971, 0.554], ["Si", 0.1688, 0.3344, 0.5524], ["Si", 0.3314, 0.6676, 0.5528], ["Si", 0.3302, 0.1658, 0.5537], ["Si", 0.4988, 0.5064, 0.5535], ["Si", 0.6666, 0.838, 0.5534], ["Si", 0.4974, 0.0037, 0.5518], ["Si", 0.669, 0.3376, 0.5424], ["Si", 0.8323, 0.6671, 0.5555], ["Si", 0.8384, 0.1718, 0.5505], ["C", 0.1657, 0.6675, 0.5406], ["C", 0.3333, 0.0028, 0.5398], ["C", 0.1649, 0.1659, 0.5404], ["C", 0.3336, 0.502, 0.5395], ["C", 0.4988, 0.8359, 0.5405], ["C", 0.4999, 0.3371, 0.5404], ["C", 0.6671, 0.6705, 0.5413], ["C", 0.8312, 0.0014, 0.5394], ["C", 0.6673, 0.168, 0.5386], ["C", 0.8361, 0.5041, 0.5396], ["C", 0.9976, 0.8318, 0.5408], ["C", 0.0035, 0.3367, 0.5397], ["Si", 0.1665, 0.6667, 0.5026], ["Si", 0.3323, 0.9997, 0.502], ["Si", 0.1657, 0.1656, 0.5024], ["Si", 0.3332, 0.5007, 0.5018], ["Si", 0.4993, 0.8332, 0.5021], ["Si", 0.4986, 0.334, 0.5012], ["Si", 0.6672, 0.6682, 0.5026], ["Si", 0.8333, 0.9996, 0.5018], ["Si", 0.6666, 0.1656, 0.5004], ["Si", 0.8356, 0.5027, 0.5012], ["Si", 0.9993, 0.833, 0.5028], ["Si", 0.0016, 0.3343, 0.5018], ["C", 0.1667, 0.5, 0.4892], ["C", 0.3333, 0.8333, 0.4892], ["C", 0.1667, 1.0, 0.4892], ["C", 0.3333, 0.3333, 0.4892], ["C", 0.5, 0.6667, 0.4892], ["C", 0.5, 0.1667, 0.4892], ["C", 0.6667, 0.5, 0.4892], ["C", 0.8333, 0.8333, 0.4892], ["C", 0.6667, 1.0, 0.4892], ["C", 0.8333, 0.3333, 0.4892], ["C", 0.0, 0.6667, 0.4892], ["C", 0.0, 0.1667, 0.4892], ["Si", 0.1667, 0.5, 0.451], ["Si", 0.3333, 0.8333, 0.451], ["Si", 0.1667, 1.0, 0.451], ["Si", 0.3333, 0.3333, 0.451], ["Si", 0.5, 0.6667, 0.451], ["Si", 0.5, 0.1667, 0.451], ["Si", 0.6667, 0.5, 0.451], ["Si", 0.8333, 0.8333, 0.451], ["Si", 0.6667, 1.0, 0.451], ["Si", 0.8333, 0.3333, 0.451], ["Si", 0.0, 0.6667, 0.451], ["Si", 0.0, 0.1667, 0.451], ["C", 0.1667, 0.6667, 0.4383], ["C", 0.3333, 0.0, 0.4383], ["C", 0.1667, 0.1667, 0.4383], ["C", 0.3333, 0.5, 0.4383], ["C", 0.5, 0.8333, 0.4383], ["C", 0.5, 0.3333, 0.4383], ["C", 0.6667, 0.6667, 0.4383], ["C", 0.8333, 0.0, 0.4383], ["C", 0.6667, 0.1667, 0.4383], ["C", 0.8333, 0.5, 0.4383], ["C", 0.0, 0.8333, 0.4383], ["C", 0.0, 0.3333, 0.4383], ["Si", 0.1667, 0.6667, 0.4003], ["Si", 0.3333, 0.0, 0.4003], ["Si", 0.1667, 0.1667, 0.4003], ["Si", 0.3333, 0.5, 0.4003], ["Si", 0.5, 0.8333, 0.4003], ["Si", 0.5, 0.3333, 0.4003], ["Si", 0.6667, 0.6667, 0.4003], ["Si", 0.8333, 0.0, 0.4003], ["Si", 0.6667, 0.1667, 0.4003], ["Si", 0.8333, 0.5, 0.4003], ["Si", 0.0, 0.8333, 0.4003], ["Si", 0.0, 0.3333, 0.4003], ["C", 1.0, 0.5, 0.3877], ["C", 0.1667, 0.8333, 0.3877], ["C", 0.0, 0.0, 0.3877], ["C", 0.1667, 0.3333, 0.3877], ["C", 0.3333, 0.6667, 0.3877], ["C", 0.3333, 0.1667, 0.3877], ["C", 0.5, 0.5, 0.3877], ["C", 0.6667, 0.8333, 0.3877], ["C", 0.5, 1.0, 0.3877], ["C", 0.6667, 0.3333, 0.3877], ["C", 0.8333, 0.6667, 0.3877], ["C", 0.8333, 0.1667, 0.3877], ["Si", 1.0, 0.5, 0.3495], ["Si", 0.1667, 0.8333, 0.3495], ["Si", 0.0, 0.0, 0.3495], ["Si", 0.1667, 0.3333, 0.3495], ["Si", 0.3333, 0.6667, 0.3495], ["Si", 0.3333, 0.1667, 0.3495], ["Si", 0.5, 0.5, 0.3495], ["Si", 0.6667, 0.8333, 0.3495], ["Si", 0.5, 1.0, 0.3495], ["Si", 0.6667, 0.3333, 0.3495], ["Si", 0.8333, 0.6667, 0.3495], ["Si", 0.8333, 0.1667, 0.3495], ["C", 0.1667, 0.6667, 0.3368], ["C", 0.3333, 0.0, 0.3368], ["C", 0.1667, 0.1667, 0.3368], ["C", 0.3333, 0.5, 0.3368], ["C", 0.5, 0.8333, 0.3368], ["C", 0.5, 0.3333, 0.3368], ["C", 0.6667, 0.6667, 0.3368], ["C", 0.8333, 0.0, 0.3368], ["C", 0.6667, 0.1667, 0.3368], ["C", 0.8333, 0.5, 0.3368], ["C", 0.0, 0.8333, 0.3368], ["C", 0.0, 0.3333, 0.3368], ["H", 0.1667, 0.6667, 0.3152], ["H", 0.3333, 0.0, 0.3152], ["H", 0.1667, 0.1667, 0.3152], ["H", 0.3333, 0.5, 0.3152], ["H", 0.5, 0.8333, 0.3152], ["H", 0.5, 0.3333, 0.3152], ["H", 0.6667, 0.6667, 0.3152], ["H", 0.8333, 0.0, 0.3152], ["H", 0.6667, 0.1667, 0.3152], ["H", 0.8333, 0.5, 0.3152], ["H", 0.0, 0.8333, 0.3152], ["H", 0.0, 0.3333, 0.3152], ["Si", 0.001, 0.5065, 0.0007], ["Si", 0.1656, 0.8373, 0.9981], ["Si", 0.9989, 0.001, 0.9997], ["Si", 0.1687, 0.3415, 0.0009], ["Si", 0.3322, 0.6745, 0.9986], ["Si", 0.3373, 0.1683, 0.0001], ["Si", 0.4981, 0.5014, 0.9987], ["Si", 0.6627, 0.8318, 0.9978], ["Si", 0.507, 0.0058, 0.9992], ["Si", 0.6681, 0.336, 0.0023], ["Si", 0.8277, 0.6665, 0.9988], ["Si", 0.8351, 0.1694, 0.001], ["C", 0.1658, 0.6715, 0.0123], ["C", 0.3351, 0.0016, 0.0119], ["C", 0.1682, 0.1698, 0.0119], ["C", 0.3342, 0.5063, 0.0123], ["C", 0.5007, 0.8366, 0.0122], ["C", 0.5001, 0.3354, 0.0126], ["C", 0.6636, 0.6673, 0.0122], ["C", 0.8322, 0.0004, 0.0117], ["C", 0.6704, 0.1705, 0.0137], ["C", 0.8339, 0.5038, 0.0132], ["C", 0.9979, 0.8348, 0.0117], ["C", 0.0007, 0.3378, 0.0129], ["Si", 0.1668, 0.6679, 0.0504], ["Si", 0.3335, 0.9998, 0.0502], ["Si", 0.167, 0.1669, 0.0505], ["Si", 0.334, 0.5018, 0.0504], ["Si", 0.5001, 0.8335, 0.0501], ["Si", 0.4997, 0.3337, 0.0508], ["Si", 0.6658, 0.6669, 0.0501], ["Si", 0.8326, 0.9993, 0.0504], ["Si", 0.6672, 0.1668, 0.0512], ["Si", 0.8337, 0.5012, 0.051], ["Si", 0.9995, 0.8334, 0.0502], ["Si", 0.0002, 0.3344, 0.051], ["C", 0.1667, 0.5, 0.0634], ["C", 0.3333, 0.8333, 0.0634], ["C", 0.1667, 1.0, 0.0634], ["C", 0.3333, 0.3333, 0.0634], ["C", 0.5, 0.6667, 0.0634], ["C", 0.5, 0.1667, 0.0634], ["C", 0.6667, 0.5, 0.0634], ["C", 0.8333, 0.8333, 0.0634], ["C", 0.6667, 1.0, 0.0634], ["C", 0.8333, 0.3333, 0.0634], ["C", 0.0, 0.6667, 0.0634], ["C", 0.0, 0.1667, 0.0634], ["Si", 0.1667, 0.5, 0.1015], ["Si", 0.3333, 0.8333, 0.1015], ["Si", 0.1667, 1.0, 0.1015], ["Si", 0.3333, 0.3333, 0.1015], ["Si", 0.5, 0.6667, 0.1015], ["Si", 0.5, 0.1667, 0.1015], ["Si", 0.6667, 0.5, 0.1015], ["Si", 0.8333, 0.8333, 0.1015], ["Si", 0.6667, 1.0, 0.1015], ["Si", 0.8333, 0.3333, 0.1015], ["Si", 0.0, 0.6667, 0.1015], ["Si", 0.0, 0.1667, 0.1015], ["C", 0.1667, 0.6667, 0.1143], ["C", 0.3333, 0.0, 0.1143], ["C", 0.1667, 0.1667, 0.1143], ["C", 0.3333, 0.5, 0.1143], ["C", 0.5, 0.8333, 0.1143], ["C", 0.5, 0.3333, 0.1143], ["C", 0.6667, 0.6667, 0.1143], ["C", 0.8333, 0.0, 0.1143], ["C", 0.6667, 0.1667, 0.1143], ["C", 0.8333, 0.5, 0.1143], ["C", 0.0, 0.8333, 0.1143], ["C", 0.0, 0.3333, 0.1143], ["Si", 0.1667, 0.6667, 0.1523], ["Si", 0.3333, 0.0, 0.1523], ["Si", 0.1667, 0.1667, 0.1523], ["Si", 0.3333, 0.5, 0.1523], ["Si", 0.5, 0.8333, 0.1523], ["Si", 0.5, 0.3333, 0.1523], ["Si", 0.6667, 0.6667, 0.1523], ["Si", 0.8333, 0.0, 0.1523], ["Si", 0.6667, 0.1667, 0.1523], ["Si", 0.8333, 0.5, 0.1523], ["Si", 0.0, 0.8333, 0.1523], ["Si", 0.0, 0.3333, 0.1523], ["C", 1.0, 0.5, 0.1649], ["C", 0.1667, 0.8333, 0.1649], ["C", 0.0, 0.0, 0.1649], ["C", 0.1667, 0.3333, 0.1649], ["C", 0.3333, 0.6667, 0.1649], ["C", 0.3333, 0.1667, 0.1649], ["C", 0.5, 0.5, 0.1649], ["C", 0.6667, 0.8333, 0.1649], ["C", 0.5, 1.0, 0.1649], ["C", 0.6667, 0.3333, 0.1649], ["C", 0.8333, 0.6667, 0.1649], ["C", 0.8333, 0.1667, 0.1649], ["Si", 1.0, 0.5, 0.2031], ["Si", 0.1667, 0.8333, 0.2031], ["Si", 0.0, 0.0, 0.2031], ["Si", 0.1667, 0.3333, 0.2031], ["Si", 0.3333, 0.6667, 0.2031], ["Si", 0.3333, 0.1667, 0.2031], ["Si", 0.5, 0.5, 0.2031], ["Si", 0.6667, 0.8333, 0.2031], ["Si", 0.5, 1.0, 0.2031], ["Si", 0.6667, 0.3333, 0.2031], ["Si", 0.8333, 0.6667, 0.2031], ["Si", 0.8333, 0.1667, 0.2031], ["C", 0.1667, 0.6667, 0.2158], ["C", 0.3333, 0.0, 0.2158], ["C", 0.1667, 0.1667, 0.2158], ["C", 0.3333, 0.5, 0.2158], ["C", 0.5, 0.8333, 0.2158], ["C", 0.5, 0.3333, 0.2158], ["C", 0.6667, 0.6667, 0.2158], ["C", 0.8333, 0.0, 0.2158], ["C", 0.6667, 0.1667, 0.2158], ["C", 0.8333, 0.5, 0.2158], ["C", 0.0, 0.8333, 0.2158], ["C", 0.0, 0.3333, 0.2158], ["H", 0.1667, 0.6667, 0.2374], ["H", 0.3333, 0.0, 0.2374], ["H", 0.1667, 0.1667, 0.2374], ["H", 0.3333, 0.5, 0.2374], ["H", 0.5, 0.8333, 0.2374], ["H", 0.5, 0.3333, 0.2374], ["H", 0.6667, 0.6667, 0.2374], ["H", 0.8333, 0.0, 0.2374], ["H", 0.6667, 0.1667, 0.2374], ["H", 0.8333, 0.5, 0.2374], ["H", 0.0, 0.8333, 0.2374], ["H", 0.0, 0.3333, 0.2374], ["Ti", 0.68, 0.0294, 0.6004], ["O", 0.1918, 0.7756, 0.6745], ["Ba", 0.2391, 0.0183, 0.6919], ["O", 0.1864, 0.4974, 0.6334], ["O", 0.908, 0.8648, 0.8978], ["O", 0.725, 0.3536, 0.7489], ["Ba", 0.1947, 0.0991, 0.8735], ["O", 0.3247, 0.6834, 0.9662], ["O", 0.8175, 0.6432, 0.5876], ["O", 0.3964, 0.6914, 0.6771], ["Ba", 0.0726, 0.6827, 0.6215], ["Ti", 0.3671, 0.9276, 0.7518], ["O", 0.2964, 0.7904, 0.7792], ["O", 0.677, 0.3356, 0.9688], ["Ba", 0.2096, 0.7358, 0.8293], ["Ba", 0.7216, 0.7199, 0.6286], ["O", 0.18, 0.8482, 0.5859], ["O", 0.979, 0.6451, 0.7979], ["O", 0.6648, 0.4665, 0.6497], ["Ti", 0.8319, 0.3377, 0.9528], ["O", 0.7195, 0.8798, 0.6777], ["Ba", 0.4518, 0.5189, 0.8392], ["O", 0.4885, 0.489, 0.9662], ["Ba", 0.8935, 0.3217, 0.6646], ["O", 0.5604, 0.9991, 0.8423], ["O", 0.2736, 0.5571, 0.7439], ["Ba", 0.0079, 0.4869, 0.7653], ["O", 0.0095, 0.0175, 0.9658], ["O", 0.9261, 0.7373, 0.8489], ["O", 0.9882, 0.4996, 0.9668], ["Ti", 0.7927, 0.7424, 0.8728], ["O", 0.3959, 0.1995, 0.6492], ["O", 0.6685, 0.5155, 0.8146], ["O", 0.8166, 0.6548, 0.9665], ["O", 0.4642, 0.3892, 0.7468], ["O", 0.4163, 0.4891, 0.6373], ["O", 0.0055, 0.998, 0.712], ["Ti", 0.2948, 0.5131, 0.6654], ["O", 0.8015, 0.3534, 0.9187], ["O", 0.9839, 0.4908, 0.5863], ["Ba", 0.7185, 0.9619, 0.7999], ["O", 0.3643, 0.4148, 0.6874], ["O", 0.3363, 0.6572, 0.5862], ["O", 0.3743, 0.7037, 0.8628], ["O", 0.9828, 0.9045, 0.6553], ["O", 0.9762, 0.992, 0.5858], ["Ba", 0.4548, 0.6433, 0.9334], ["O", 0.5742, 0.9098, 0.9014], ["O", 0.1368, 0.4827, 0.69], ["O", 0.5475, 0.7491, 0.7717], ["O", 0.5239, 0.0289, 0.5848], ["Ti", 0.5482, 0.8636, 0.8662], ["Ti", 0.723, 0.1799, 0.7419], ["Ba", 0.6018, 0.253, 0.8626], ["Ti", 0.4917, 0.3669, 0.6664], ["O", 0.0111, 0.1749, 0.6686], ["O", 0.3829, 0.2507, 0.8379], ["O", 0.1835, 0.3461, 0.5857], ["Ba", 0.9589, 0.8069, 0.7479], ["Ti", 0.314, 0.5017, 0.6061], ["Ti", 0.1748, 0.1845, 0.9536], ["Ba", 0.8113, 0.0015, 0.9295], ["O", 0.6931, 0.0947, 0.6333], ["Ba", 0.3728, 0.9442, 0.9316], ["Ti", 0.8464, 0.6777, 0.8138], ["Ti", 0.6143, 0.4111, 0.7275], ["O", 0.081, 0.6721, 0.7265], ["O", 0.6635, 0.8559, 0.587], ["O", 0.6642, 0.5683, 0.8863], ["O", 0.7259, 0.5978, 0.7208], ["Ba", 0.4854, 0.2671, 0.7895], ["O", 0.3341, 0.1716, 0.9659], ["O", 0.5358, 0.293, 0.6973], ["O", 0.1617, 0.8407, 0.9655], ["O", 0.2728, 0.5501, 0.8052], ["O", 0.3442, 0.1796, 0.5856], ["O", 0.8548, 0.8258, 0.7952], ["Ba", 0.554, 0.6941, 0.7186], ["O", 0.1787, 0.205, 0.9189], ["O", 0.3792, 0.8584, 0.7188], ["O", 0.8436, 0.1835, 0.9672], ["Ba", 0.5449, 0.3625, 0.9288], ["O", 0.8283, 0.1771, 0.5835], ["Ti", 0.9162, 0.9854, 0.6793], ["Ba", 0.5374, 0.9709, 0.6738], ["Ba", 0.1432, 0.1261, 0.6217], ["O", 0.6608, 0.829, 0.9652], ["O", 0.4862, 0.5048, 0.5863], ["Ba", 0.9721, 0.6965, 0.9316], ["O", 0.7368, 0.1599, 0.7068], ["O", 0.2692, 0.0185, 0.7487], ["O", 0.4145, 0.1399, 0.8953], ["O", 0.1665, 0.3384, 0.9674], ["O", 0.6822, 0.8074, 0.8533], ["O", 0.8766, 0.1982, 0.7593], ["Ba", 0.1627, 0.2916, 0.7236], ["Ba", 0.5896, 0.3179, 0.6062], ["O", 0.5302, 0.0275, 0.9673], ["Ti", 0.3561, 0.6507, 0.7749], ["Ti", 0.2081, 0.6808, 0.7022], ["O", 0.5561, 0.0576, 0.7625]]}, "structure_after_r2scan": {"lattice_angstrom": [[9.228, 5.328, 0.0], [-9.228, 5.328, 0.0], [0.0, 0.0, 49.592]], "sites_fractional": [["Si", 0.9982, 0.4967, 0.5552], ["Si", 0.1653, 0.8363, 0.5547], ["Si", 0.9934, 0.9956, 0.5542], ["Si", 0.1677, 0.3303, 0.5526], ["Si", 0.3298, 0.6645, 0.5533], ["Si", 0.3324, 0.1648, 0.5531], ["Si", 0.4987, 0.5039, 0.5528], ["Si", 0.6654, 0.8339, 0.5526], ["Si", 0.4959, 0.0002, 0.552], ["Si", 0.6684, 0.3354, 0.5426], ["Si", 0.8313, 0.6641, 0.555], ["Si", 0.8366, 0.1693, 0.5514], ["C", 0.1643, 0.6663, 0.5415], ["C", 0.3323, 0.0001, 0.5399], ["C", 0.1649, 0.1634, 0.5405], ["C", 0.3318, 0.4996, 0.5397], ["C", 0.4972, 0.8327, 0.5406], ["C", 0.4998, 0.3357, 0.5398], ["C", 0.6668, 0.668, 0.5408], ["C", 0.8303, 0.0001, 0.5396], ["C", 0.6662, 0.166, 0.539], ["C", 0.8357, 0.5015, 0.5397], ["C", 0.9967, 0.8306, 0.5409], ["C", 0.0023, 0.3339, 0.5404], ["Si", 0.1662, 0.6664, 0.5029], ["Si", 0.3321, 0.999, 0.5021], ["Si", 0.1656, 0.1651, 0.5024], ["Si", 0.3329, 0.5003, 0.5019], ["Si", 0.4986, 0.8325, 0.5022], ["Si", 0.4988, 0.3339, 0.5009], ["Si", 0.6672, 0.6678, 0.5024], ["Si", 0.8334, 0.9997, 0.5019], ["Si", 0.6665, 0.1654, 0.5006], ["Si", 0.8354, 0.502, 0.5012], ["Si", 0.9992, 0.8328, 0.5029], ["Si", 0.0014, 0.3337, 0.5021], ["C", 0.1667, 0.5, 0.4892], ["C", 0.3333, 0.8333, 0.4892], ["C", 0.1667, 1.0, 0.4892], ["C", 0.3333, 0.3333, 0.4892], ["C", 0.5, 0.6667, 0.4892], ["C", 0.5, 0.1667, 0.4892], ["C", 0.6667, 0.5, 0.4892], ["C", 0.8333, 0.8333, 0.4892], ["C", 0.6667, 1.0, 0.4892], ["C", 0.8333, 0.3333, 0.4892], ["C", 0.0, 0.6667, 0.4892], ["C", 0.0, 0.1667, 0.4892], ["Si", 0.1667, 0.5, 0.451], ["Si", 0.3333, 0.8333, 0.451], ["Si", 0.1667, 1.0, 0.451], ["Si", 0.3333, 0.3333, 0.451], ["Si", 0.5, 0.6667, 0.451], ["Si", 0.5, 0.1667, 0.451], ["Si", 0.6667, 0.5, 0.451], ["Si", 0.8333, 0.8333, 0.451], ["Si", 0.6667, 1.0, 0.451], ["Si", 0.8333, 0.3333, 0.451], ["Si", 0.0, 0.6667, 0.451], ["Si", 0.0, 0.1667, 0.451], ["C", 0.1667, 0.6667, 0.4383], ["C", 0.3333, 0.0, 0.4383], ["C", 0.1667, 0.1667, 0.4383], ["C", 0.3333, 0.5, 0.4383], ["C", 0.5, 0.8333, 0.4383], ["C", 0.5, 0.3333, 0.4383], ["C", 0.6667, 0.6667, 0.4383], ["C", 0.8333, 0.0, 0.4383], ["C", 0.6667, 0.1667, 0.4383], ["C", 0.8333, 0.5, 0.4383], ["C", 0.0, 0.8333, 0.4383], ["C", 0.0, 0.3333, 0.4383], ["Si", 0.1667, 0.6667, 0.4003], ["Si", 0.3333, 0.0, 0.4003], ["Si", 0.1667, 0.1667, 0.4003], ["Si", 0.3333, 0.5, 0.4003], ["Si", 0.5, 0.8333, 0.4003], ["Si", 0.5, 0.3333, 0.4003], ["Si", 0.6667, 0.6667, 0.4003], ["Si", 0.8333, 0.0, 0.4003], ["Si", 0.6667, 0.1667, 0.4003], ["Si", 0.8333, 0.5, 0.4003], ["Si", 0.0, 0.8333, 0.4003], ["Si", 0.0, 0.3333, 0.4003], ["C", 1.0, 0.5, 0.3877], ["C", 0.1667, 0.8333, 0.3877], ["C", 0.0, 0.0, 0.3877], ["C", 0.1667, 0.3333, 0.3877], ["C", 0.3333, 0.6667, 0.3877], ["C", 0.3333, 0.1667, 0.3877], ["C", 0.5, 0.5, 0.3877], ["C", 0.6667, 0.8333, 0.3877], ["C", 0.5, 1.0, 0.3877], ["C", 0.6667, 0.3333, 0.3877], ["C", 0.8333, 0.6667, 0.3877], ["C", 0.8333, 0.1667, 0.3877], ["Si", 1.0, 0.5, 0.3495], ["Si", 0.1667, 0.8333, 0.3495], ["Si", 0.0, 0.0, 0.3495], ["Si", 0.1667, 0.3333, 0.3495], ["Si", 0.3333, 0.6667, 0.3495], ["Si", 0.3333, 0.1667, 0.3495], ["Si", 0.5, 0.5, 0.3495], ["Si", 0.6667, 0.8333, 0.3495], ["Si", 0.5, 1.0, 0.3495], ["Si", 0.6667, 0.3333, 0.3495], ["Si", 0.8333, 0.6667, 0.3495], ["Si", 0.8333, 0.1667, 0.3495], ["C", 0.1667, 0.6667, 0.3368], ["C", 0.3333, 0.0, 0.3368], ["C", 0.1667, 0.1667, 0.3368], ["C", 0.3333, 0.5, 0.3368], ["C", 0.5, 0.8333, 0.3368], ["C", 0.5, 0.3333, 0.3368], ["C", 0.6667, 0.6667, 0.3368], ["C", 0.8333, 0.0, 0.3368], ["C", 0.6667, 0.1667, 0.3368], ["C", 0.8333, 0.5, 0.3368], ["C", 0.0, 0.8333, 0.3368], ["C", 0.0, 0.3333, 0.3368], ["H", 0.1667, 0.6667, 0.3152], ["H", 0.3333, 0.0, 0.3152], ["H", 0.1667, 0.1667, 0.3152], ["H", 0.3333, 0.5, 0.3152], ["H", 0.5, 0.8333, 0.3152], ["H", 0.5, 0.3333, 0.3152], ["H", 0.6667, 0.6667, 0.3152], ["H", 0.8333, 0.0, 0.3152], ["H", 0.6667, 0.1667, 0.3152], ["H", 0.8333, 0.5, 0.3152], ["H", 0.0, 0.8333, 0.3152], ["H", 0.0, 0.3333, 0.3152], ["Si", 0.0004, 0.5029, 0.0007], ["Si", 0.1658, 0.8343, 0.9986], ["Si", 0.9986, 0.9983, 0.0004], ["Si", 0.168, 0.3379, 0.0009], ["Si", 0.3334, 0.6699, 0.9984], ["Si", 0.3359, 0.1655, 0.0009], ["Si", 0.4993, 0.4974, 0.9991], ["Si", 0.6629, 0.8309, 0.9981], ["Si", 0.5047, 0.0046, 0.9994], ["Si", 0.6691, 0.3344, 0.0024], ["Si", 0.8286, 0.666, 0.9993], ["Si", 0.8343, 0.1661, 0.0016], ["C", 0.1666, 0.6681, 0.012], ["C", 0.3339, 0.9993, 0.0123], ["C", 0.1673, 0.1676, 0.0124], ["C", 0.3346, 0.5026, 0.0121], ["C", 0.5001, 0.8351, 0.0119], ["C", 0.5006, 0.3324, 0.0129], ["C", 0.6635, 0.6658, 0.0122], ["C", 0.8321, 0.998, 0.0121], ["C", 0.6697, 0.1682, 0.0138], ["C", 0.8345, 0.5027, 0.0132], ["C", 0.9987, 0.8329, 0.0121], ["C", 0.0007, 0.3352, 0.0129], ["Si", 0.1668, 0.6671, 0.0503], ["Si", 0.3332, 0.9993, 0.0504], ["Si", 0.1668, 0.1666, 0.0507], ["Si", 0.334, 0.5012, 0.0503], ["Si", 0.4999, 0.8332, 0.05], ["Si", 0.5, 0.3332, 0.0509], ["Si", 0.6656, 0.6666, 0.0502], ["Si", 0.8324, 0.9988, 0.0506], ["Si", 0.667, 0.1664, 0.0512], ["Si", 0.8338, 0.501, 0.051], ["Si", 0.9996, 0.833, 0.0503], ["Si", 0.0003, 0.334, 0.051], ["C", 0.1667, 0.5, 0.0634], ["C", 0.3333, 0.8333, 0.0634], ["C", 0.1667, 1.0, 0.0634], ["C", 0.3333, 0.3333, 0.0634], ["C", 0.5, 0.6667, 0.0634], ["C", 0.5, 0.1667, 0.0634], ["C", 0.6667, 0.5, 0.0634], ["C", 0.8333, 0.8333, 0.0634], ["C", 0.6667, 1.0, 0.0634], ["C", 0.8333, 0.3333, 0.0634], ["C", 0.0, 0.6667, 0.0634], ["C", 0.0, 0.1667, 0.0634], ["Si", 0.1667, 0.5, 0.1015], ["Si", 0.3333, 0.8333, 0.1015], ["Si", 0.1667, 1.0, 0.1015], ["Si", 0.3333, 0.3333, 0.1015], ["Si", 0.5, 0.6667, 0.1015], ["Si", 0.5, 0.1667, 0.1015], ["Si", 0.6667, 0.5, 0.1015], ["Si", 0.8333, 0.8333, 0.1015], ["Si", 0.6667, 1.0, 0.1015], ["Si", 0.8333, 0.3333, 0.1015], ["Si", 0.0, 0.6667, 0.1015], ["Si", 0.0, 0.1667, 0.1015], ["C", 0.1667, 0.6667, 0.1143], ["C", 0.3333, 0.0, 0.1143], ["C", 0.1667, 0.1667, 0.1143], ["C", 0.3333, 0.5, 0.1143], ["C", 0.5, 0.8333, 0.1143], ["C", 0.5, 0.3333, 0.1143], ["C", 0.6667, 0.6667, 0.1143], ["C", 0.8333, 0.0, 0.1143], ["C", 0.6667, 0.1667, 0.1143], ["C", 0.8333, 0.5, 0.1143], ["C", 0.0, 0.8333, 0.1143], ["C", 0.0, 0.3333, 0.1143], ["Si", 0.1667, 0.6667, 0.1523], ["Si", 0.3333, 0.0, 0.1523], ["Si", 0.1667, 0.1667, 0.1523], ["Si", 0.3333, 0.5, 0.1523], ["Si", 0.5, 0.8333, 0.1523], ["Si", 0.5, 0.3333, 0.1523], ["Si", 0.6667, 0.6667, 0.1523], ["Si", 0.8333, 0.0, 0.1523], ["Si", 0.6667, 0.1667, 0.1523], ["Si", 0.8333, 0.5, 0.1523], ["Si", 0.0, 0.8333, 0.1523], ["Si", 0.0, 0.3333, 0.1523], ["C", 1.0, 0.5, 0.1649], ["C", 0.1667, 0.8333, 0.1649], ["C", 0.0, 0.0, 0.1649], ["C", 0.1667, 0.3333, 0.1649], ["C", 0.3333, 0.6667, 0.1649], ["C", 0.3333, 0.1667, 0.1649], ["C", 0.5, 0.5, 0.1649], ["C", 0.6667, 0.8333, 0.1649], ["C", 0.5, 1.0, 0.1649], ["C", 0.6667, 0.3333, 0.1649], ["C", 0.8333, 0.6667, 0.1649], ["C", 0.8333, 0.1667, 0.1649], ["Si", 1.0, 0.5, 0.2031], ["Si", 0.1667, 0.8333, 0.2031], ["Si", 0.0, 0.0, 0.2031], ["Si", 0.1667, 0.3333, 0.2031], ["Si", 0.3333, 0.6667, 0.2031], ["Si", 0.3333, 0.1667, 0.2031], ["Si", 0.5, 0.5, 0.2031], ["Si", 0.6667, 0.8333, 0.2031], ["Si", 0.5, 1.0, 0.2031], ["Si", 0.6667, 0.3333, 0.2031], ["Si", 0.8333, 0.6667, 0.2031], ["Si", 0.8333, 0.1667, 0.2031], ["C", 0.1667, 0.6667, 0.2158], ["C", 0.3333, 0.0, 0.2158], ["C", 0.1667, 0.1667, 0.2158], ["C", 0.3333, 0.5, 0.2158], ["C", 0.5, 0.8333, 0.2158], ["C", 0.5, 0.3333, 0.2158], ["C", 0.6667, 0.6667, 0.2158], ["C", 0.8333, 0.0, 0.2158], ["C", 0.6667, 0.1667, 0.2158], ["C", 0.8333, 0.5, 0.2158], ["C", 0.0, 0.8333, 0.2158], ["C", 0.0, 0.3333, 0.2158], ["H", 0.1667, 0.6667, 0.2374], ["H", 0.3333, 0.0, 0.2374], ["H", 0.1667, 0.1667, 0.2374], ["H", 0.3333, 0.5, 0.2374], ["H", 0.5, 0.8333, 0.2374], ["H", 0.5, 0.3333, 0.2374], ["H", 0.6667, 0.6667, 0.2374], ["H", 0.8333, 0.0, 0.2374], ["H", 0.6667, 0.1667, 0.2374], ["H", 0.8333, 0.5, 0.2374], ["H", 0.0, 0.8333, 0.2374], ["H", 0.0, 0.3333, 0.2374], ["Ti", 0.6738, 0.0119, 0.6003], ["O", 0.2036, 0.7539, 0.6757], ["Ba", 0.2812, 0.001, 0.6959], ["O", 0.1901, 0.4728, 0.6342], ["O", 0.9091, 0.8508, 0.8983], ["O", 0.7437, 0.3081, 0.754], ["Ba", 0.185, 0.0588, 0.8756], ["O", 0.3318, 0.674, 0.9658], ["O", 0.8154, 0.6355, 0.5871], ["O", 0.4077, 0.6601, 0.6804], ["Ba", 0.0876, 0.6792, 0.622], ["Ti", 0.3819, 0.8737, 0.7542], ["O", 0.3036, 0.7287, 0.7803], ["O", 0.6827, 0.3351, 0.9689], ["Ba", 0.2346, 0.6976, 0.8324], ["Ba", 0.72, 0.7051, 0.6269], ["O", 0.1752, 0.8535, 0.5868], ["O", 0.9922, 0.5889, 0.8042], ["O", 0.6733, 0.4474, 0.6505], ["Ti", 0.8311, 0.3271, 0.9524], ["O", 0.7397, 0.8281, 0.6808], ["Ba", 0.4636, 0.4669, 0.8459], ["O", 0.492, 0.4783, 0.9665], ["Ba", 0.9269, 0.2976, 0.6536], ["O", 0.5264, 0.9255, 0.8397], ["O", 0.2778, 0.4857, 0.7489], ["Ba", 0.0261, 0.454, 0.7679], ["O", 0.0078, 0.0119, 0.9665], ["O", 0.9245, 0.6972, 0.8522], ["O", 0.9861, 0.4916, 0.9666], ["Ti", 0.7956, 0.7174, 0.8746], ["O", 0.4135, 0.1755, 0.6499], ["O", 0.6772, 0.4683, 0.8183], ["O", 0.8185, 0.6592, 0.9669], ["O", 0.5023, 0.3581, 0.7483], ["O", 0.4315, 0.4931, 0.6357], ["O", 0.0357, 0.963, 0.7107], ["Ti", 0.3126, 0.4881, 0.6649], ["O", 0.7924, 0.3241, 0.9181], ["O", 0.9809, 0.4842, 0.5871], ["Ba", 0.7251, 0.9035, 0.8012], ["O", 0.3721, 0.3775, 0.686], ["O", 0.3308, 0.6505, 0.5869], ["O", 0.3841, 0.6585, 0.8706], ["O", 0.9931, 0.861, 0.6521], ["O", 0.9735, 0.9911, 0.586], ["Ba", 0.4783, 0.6343, 0.9341], ["O", 0.6006, 0.9247, 0.8973], ["O", 0.1435, 0.4528, 0.6882], ["O", 0.5582, 0.6982, 0.7714], ["O", 0.5201, 0.0193, 0.5853], ["Ti", 0.5513, 0.8244, 0.8665], ["Ti", 0.7453, 0.1372, 0.7467], ["Ba", 0.5906, 0.1757, 0.8672], ["Ti", 0.5123, 0.3335, 0.6692], ["O", 0.0058, 0.1252, 0.6683], ["O", 0.3899, 0.1999, 0.8403], ["O", 0.1829, 0.3354, 0.5861], ["Ba", 0.9808, 0.7734, 0.7485], ["Ti", 0.318, 0.4929, 0.6052], ["Ti", 0.1719, 0.1761, 0.9538], ["Ba", 0.8203, 0.9991, 0.9298], ["O", 0.6949, 0.0508, 0.6349], ["Ba", 0.3701, 0.8959, 0.9334], ["Ti", 0.856, 0.6268, 0.8168], ["Ti", 0.6479, 0.3715, 0.7298], ["O", 0.1069, 0.6383, 0.7288], ["O", 0.6603, 0.8441, 0.5863], ["O", 0.6582, 0.5554, 0.8905], ["O", 0.7563, 0.5579, 0.7231], ["Ba", 0.4929, 0.2227, 0.7922], ["O", 0.3298, 0.1671, 0.9669], ["O", 0.5604, 0.2566, 0.6988], ["O", 0.1632, 0.8354, 0.9659], ["O", 0.3049, 0.5115, 0.8107], ["O", 0.3547, 0.181, 0.5851], ["O", 0.8667, 0.7699, 0.7958], ["Ba", 0.5516, 0.6198, 0.721], ["O", 0.1735, 0.1877, 0.9185], ["O", 0.3952, 0.8221, 0.7197], ["O", 0.8403, 0.1751, 0.9677], ["Ba", 0.5283, 0.3235, 0.93], ["O", 0.8215, 0.1688, 0.5846], ["Ti", 0.9351, 0.9359, 0.6784], ["Ba", 0.5852, 0.9434, 0.6798], ["Ba", 0.1585, 0.0881, 0.62], ["O", 0.6616, 0.8307, 0.9653], ["O", 0.4881, 0.501, 0.5857], ["Ba", 0.9722, 0.6873, 0.9333], ["O", 0.7823, 0.1346, 0.7121], ["O", 0.2903, 0.9714, 0.7531], ["O", 0.3968, 0.0902, 0.8983], ["O", 0.1643, 0.3303, 0.9673], ["O", 0.6908, 0.7784, 0.8526], ["O", 0.8961, 0.1538, 0.7648], ["Ba", 0.1074, 0.2377, 0.7195], ["Ba", 0.5986, 0.3213, 0.6049], ["O", 0.5229, 0.0298, 0.9673], ["Ti", 0.3692, 0.5925, 0.778], ["Ti", 0.2223, 0.6511, 0.7011], ["O", 0.5731, 0.0018, 0.7645]]}, "definitions": "The barrier for holes is the channel's valence edge less the insulator's, and that for electrons is the insulator's conduction edge less the channel's. By our own rule, the glass's valence edge passes over one filled level for every 20 anions, which in oxides usually puts it 0.2 to 0.7 eV under the highest, and with nitrogen can put it further. Its conduction edge passes over up to as many empty levels that are spread over fewer than ten atoms.", "run_times": ["r²SCAN and HSE06 on the channel's crystal (8 atoms): 8 s on 16 vCPUs (Intel Xeon).", "melt, quench and vibrations of the glass with PET-MAD, 6 runs (96 atoms): 1,860 to 1,978 s each on 4 vCPUs (AMD EPYC).", "r²SCAN relaxation of the glass in the DFT code, 6 runs (96 atoms): 281 to 970 s each on 16 vCPUs (AMD EPYC, Intel Xeon).", "levels of the glass in the DFT code, once with HSE06 and twice with dielectric-dependent PBE0, 6 runs (96 atoms): 340 to 769 s each on 16 vCPUs (AMD EPYC, Intel Xeon).", "melt and quench of the insulator on the channel with PET-MAD, 10 runs (269 atoms): 822 to 2,001 s each on 16 vCPUs (AMD EPYC, Intel Xeon).", "r²SCAN relaxation of the stack in the DFT code, 10 runs (365 atoms): 262 to 728 s each on 16 vCPUs (AMD EPYC, Intel Xeon)."]}